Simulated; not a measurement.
{"formula": "Cs4H2IBr", "space_group": "P2/m", "property": "effective masses", "method": {"name": "r²SCAN+rVV10 without spin–orbit coupling or phonons, as the bare bands' conductivity masses, averaged over each edge's carriers at 300 K", "program": "The DFT code and BoltzTraP2 26.3.1", "known_error": "We have no test on bands as narrow as its holes', whose masses depend strongly on the functional, and whose real carriers often hop as small polarons, while in our tests the electrons' masses of 12 semiconductors were 8% off HSE06's."}, "notes": ["A carrier's mass is the harmonic mean over directions.", "The distance to the next band is the least at one k-point, among the states within 0.1 eV of the edge.", "A density-of-states mass gives the effective density of states at 300 K, and can lie under the conductivity mass where a band isn't parabolic.", "Coordinates of k are in the reciprocal axes of the conventional cell.", "The remaining notes are on the crystal's structure and ground state.", "The gap in r²SCAN+rVV10 is typically 20 to 30% too narrow, by our tests."], "structure": {"cell": {"a": 8.401, "b": 4.847, "c": 8.527, "beta": 109.17}, "sites": [["Cs", "2m", 0.2761, 0, 0.7978], ["Cs", "2n", 0.2469, 0.5, 0.2102], ["H", "1a", 0, 0, 0], ["H", "1e", 0.5, 0.5, 0], ["I", "1f", 0, 0.5, 0.5], ["Br", "1g", 0.5, 0, 0.5]], "relaxed_in": "r²SCAN+rVV10", "starting_structure": "a calculated one from the Alexandria database"}, "values": {"electron_mass_mₑ": 0.55, "electron_masses_by_direction_mₑ": {"at 3° from the normal to the ab plane": 0.49, "across that direction": 0.58}, "electron_density_of_states_mass_mₑ": 0.53, "effective_density_of_conduction_states_at_300_K_per_cm3": 9.8e+18, "conduction_bottom_at": "zone-boundary point k = (0, 0, 0.5)", "distance_to_the_next_conduction_band_eV": 0.26, "hole_mass_mₑ": 13, "hole_masses_by_direction_mₑ": {"along b": 8.0, "at 18° from c": 16, "at 18° from the normal to the bc plane": 24}, "hole_density_of_states_mass_mₑ": 7.9, "effective_density_of_valence_states_at_300_K_per_cm3": 5.6e+20, "valence_top_at": "zone-boundary point k = (0.5, 0.5, 0)", "distance_to_the_next_valence_band_eV": 0.13}, "ground_state": {"method": "r²SCAN+rVV10", "program": "dft", "energy_above_hull_meV_per_atom": 53, "magnetic_order": "none"}, "run_times": {"this_property": ["r²SCAN+rVV10 single point with band energies, 2 runs (8 atoms, 32 k-points): 10 s (bands at 5 k-points) and 15 s (bands at 46 k-points) on 4 vCPUs (Intel Xeon).", "r²SCAN+rVV10 single point with band energies, 4 runs (8 atoms, 32 k-points): from 7 s to 15 s (both of those: bands at 320 k-points) on 16 vCPUs, summing to 43 s.", "BoltzTraP2, band interpolation and Boltzmann transport (8 atoms, 4 bands, 441 irreducible k-points): 12 s on 4 vCPUs (Intel Xeon).", "Together these used 14 vCPU-minutes."]}}